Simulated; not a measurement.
{"formula": "Ce3SbSe2", "space_group": "P-3m1", "property": "magnetic ground state among collinear orders", "method": {"name": "r²SCAN+rVV10", "program": "dft", "known_error": "On compounds of Ce, Yb and the actinides in our tests, it told rightly whether a magnet has a net moment or is an antiferromagnet in 29 of 41, and gave moments to 30 of 43 that have no magnetic order. Its competing phases and elements may have used any of our builds. Put on one zero, their energies agreed within 0.13 meV per atom in nine of ten, but about one magnetic run in fifty ended in another state."}, "notes": ["The moments are spins alone, and a site's is that within a sphere whose radius is about 0.4 of its atom's shortest bond.", "A label such as Ce1 counts that element's sites, in the structure's order.", "The values with spin–orbit coupling rest on a further run, with no atom moved and the spins started along c. All the others leave it out. A small change in Ce's spin doesn't show that the coupling matters little.", "The polarisation is averaged over about 0.1 eV.", "r²SCAN leaves the 4f electron of trivalent Ce at the Fermi level, which can make an insulator a metal. A partly filled 4f shell has several states in r²SCAN, and a calculation can end in one that is up to 0.1 eV per atom above the lowest.", "r²SCAN+rVV10 can give a metal moments that are too large, or that the real one lacks, and can choose the wrong order.", "The moment on Ce is the spin alone, without the orbital moment, which opposes the spin and is usually larger."], "caution": "Some of these results are doubtful; see the notes after them.", "values": {"magnetic_order": "ferromagnetic", "kind_of_order_is_decided_in_this_method": false, "net_moment_μB_per_formula_unit": 3.51, "magnetisation_T": 0.23, "site_moments_μB": {"Ce1": 1.1, "Ce2": 1.05}, "spin_polarisation_at_fermi_level_percent": 37, "with_spin_orbit": {"sizes_of_spin_moments_μB": {"Ce": 1.07}, "net_spin_moment_μB_per_formula_unit": 3.57}, "without_it_on_the_same_k_points": {"sizes_of_spin_moments_μB": {"Ce": 1.09}, "net_spin_moment_μB_per_formula_unit": 3.62}, "list_of_orders_from_another_structure_or_filling": [{"order": "spins opposed in 1/3 of the Ce1–Ce2 pairs at 4.25 Å, 2/3 of the Ce2–Ce2 pairs at 4.56 Å and all of the Ce1–Ce2 pairs at 6.07 Å", "energy_meV_per_magnetic_atom": -51}, {"order": "spins opposed in 1/3 of the Ce1–Ce2 pairs at 4.25 Å, 1/3 of the Ce2–Ce2 pairs at 4.56 Å and all of the Ce1–Ce2 pairs at 6.07 Å", "energy_meV_per_magnetic_atom": -50}, {"order": "spins opposed in 2/3 of the Ce1–Ce2 pairs at 4.25 Å, 1/3 of the Ce2–Ce2 pairs at 4.56 Å and none of the Ce1–Ce2 pairs at 6.07 Å", "energy_meV_per_magnetic_atom": -49}, {"order": "parallel spins", "energy_meV_per_magnetic_atom": 0}]}, "structure": {"cell": {"a": 4.374, "c": 10.579}, "sites": [["Ce", "1a", 0, 0, 0], ["Ce", "2d", "1/3", "2/3", 0.3199], ["Sb", "1b", 0, 0, 0.5], ["Se", "2d", "1/3", "2/3", 0.8409]], "relaxed_in": "r²SCAN+rVV10", "starting_structure": "a calculated one from the Open Quantum Materials Database"}, "ground_state": {"method": "r²SCAN+rVV10", "program": "dft", "energy_above_hull_meV_per_atom": 8}, "notes_on_the_results": {"notes": ["By their coarse meshes of k-points, the list's energies can be several meV off.", "The magnetic order is undecided, since the lowest states are too close to rank with confidence. One of them has opposed spins and no net moment, and the values are for another. The pairs that Se bridges at over 140° are Ce–Se–Ce at 6.08 Å (180°).", "This is the lowest state found from ten collinear starts. The list's distances and energies, per Ce, are from rougher runs with fewer k-points, on the structure to which parallel spins first relaxed. With the two compared states relaxed and with the full k-points, the best other state lies 1.4 meV per Ce higher. The list leaves out further states, from −48 up.", "Parallel spins gain 39 meV per Ce by a distortion that changes the crystal's symmetry, to which an opposed order led, and the comparison allows for that. Much of that gain may come from another filling of the f orbitals, and not from the atoms' moves.", "The list is from before parallel spins gained 39 meV per Ce, so its differences hold much of that gain, and aren't couplings of the spins."]}}